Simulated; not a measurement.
{"step": "Al(N(CH3)2)2(CH3)* → Al(N(CH3)2)(CH3)* + N(CH3)2*", "covered_by": "C*, 12 in the cell, or 8.6 a nm²", "face": "Al₃Ti(110)", "about": "Part of a network of reactions for the thermal atomic layer deposition of Al3Ti on itself. The slab was cut from the crystal at rev-vdW-DF2's lattice (a = 3.833, c = 8.610 Å), and is 8.1 Å thick, with its lowest 57% of atoms held and Al outermost. In rev-vdW-DF2 it had the lowest surface energy of 23 endings of 9 low-index faces that aren't polar, each in its smallest cell, at chemical potentials midway between those of the film's equilibria with its two neighbouring solids. In rev-vdW-DF2's tests of this slab with Cl, CO and an adatom, a finer k-mesh than the energies' moved an energy of adsorption by up to 0.03 eV (1.9%), a wider cell (where the site was the same) by 0.007 eV (0.5%), and more held layers by 0.07 eV (4.5%), where the percentages are of those energies' mean size.", "method": "Plane-wave PAW DFT in our DFT code. rev-vdW-DF2 made the structures and vibrations, from starts that learned potentials proposed, and r²SCAN+rVV10, optB88-vdW and RPBE are single points on those structures. optB88-vdW is close kin to rev-vdW-DF2, so their agreement shows little. RPBE has no dispersion, so it binds large fragments too weakly, to the slab and to each other. A star marks what is adsorbed. Energies are electronic, with no zero-point energy unless they say so. PET-MAD ran with D3 dispersion. The slab is Al66Ti18, with its lowest 48 atoms held, in a cell of 1.40 nm² by 25 Å, with a dipole correction. Its k-mesh is 2×2 shifted for structures and 3×3 shifted for energies, which are extrapolated from a Gaussian smearing of 0.2 eV. Each energy had a search for lower electronic states. rev-vdW-DF2's also tested for a magnet, and the other methods have spin only where it found one. In a bond or a structure the slab's atoms are marked (s) and the layer's (l), and z is from the slab's highest atom under the layer alone. Atoms count as bonded within 1.22 times the sum of their covalent radii plus 0.1 Å, and hollows of different stacking aren't told apart. Wavenumbers are with the slab held still, so by the reduced mass the stretch of a bond to one of its atoms is too low, by up to about half where that atom is much the lighter. The layer is held still too, so the stretch of a heavy atom's bond to one of its light atoms can be several times too low. The layer's copies are spectators, and whatever the equation names is added to them. Every structure has that same count, which stay whole on the slab but are arranged anew, and its energy is taken against the layer alone, as its own search arranged it, which needn't be the lowest way. What is added can squeeze the spectators into the rest of a small cell, which can cost more than on a wide face at this coverage. Only a metal atom that is added, bare or in a complex, may bond to spectators, and not if one of its ligands is their like. Any other bond to one counts as another species, and so as another step. Whether such a layer would form, or last at a process's temperature, isn't tested here. Each reactant and product is at its lowest found, in a cell of its own with the whole layer.", "the_layer_alone_in_rev-vdW-DF2": {"copies_by_their_bonds": {"C to 4 Al and 1 Ti": 6, "C to 4 Al and 2 Ti": 3, "C to 3 Al and 1 Ti": 2, "C to 3 Al and 2 Ti": 1}, "copies_under_a_slab_atom": 6, "it_rebuilds_the_face": "It moves atoms of the slab by up to about 1.6 Å."}, "search": "The learned potential PET-MAD began 18 scans and 40 guesses with the bonds half made, tried tops in 80 further arrangements of the spectators, and refined the lowest. DFT tried 1 of its lowest paths, and a lower one may exist. Moves between sites, of the spectators too, are taken to be faster than the step.", "known_errors": ["Against 15 barriers of small molecules on Ru, Rh, Ir and NiAl, derived from measurements (three are those of functionals that match molecular beams, one of them RPBE), the mean absolute error was 0.41 eV (46% of the mean size) in rev-vdW-DF2, 0.50 (55%) in r²SCAN+rVV10, 0.35 (39%) in optB88-vdW and 0.16 (18%) in RPBE. On average rev-vdW-DF2 put the 7 from the gas 0.56 eV (77%) too low, the 5 splittings on the surface 0.29 eV (31%) too low and the 3 recombinations 0.28 eV (22%) too high. In rev-vdW-DF2, 29 differences between them of over 0.2 eV (0.87 on average) were 58% off, and 86% had the right sign. So rev-vdW-DF2 missed our pass mark (0.2 eV and 25%, with differences under 50% off and 85% right in sign). RPBE met it. Trends between faces are barely tested. No measured case had a halogen, a precursor or a large ligand, or was on Mo or a silicide.", "In all 26 whole reactions that were checked against tabulated enthalpies (of metal halides, carbonyls and RuO₄), all four methods put the way from the gaseous precursor to the film too far uphill, by a mean 1.6 to 1.9 eV a molecule (47% to 57% of the mean size). Their spread doesn't show this error, and how it's shared among the steps is unknown.", "That check is of clean faces. Among spectators only two values were checked, water's binding among O on Ru and CO's barrier to burning among O on Rh (with 0.44 of a layer, against the measured 0.5), and the mean absolute error was 0.18 eV (20% of the mean size) in rev-vdW-DF2, 0.33 (37%) in r²SCAN+rVV10, 0.18 (21%) in optB88-vdW and 0.27 (30%) in RPBE. These are too few for a pass.", "A lower arrangement may exist. A fragment that is no step's reactant has seldom had such a start.", "Of 161 random states and tops on covered faces, a search twice as long from another seed found one lower by over 0.1 eV for 29 (18%), by 1.12 eV at most, and only a higher one for 25. It found one for 1 of the 2 that had none.", "In 14 random cases with no spin in the narrower cells, VASP's r²SCAN+rVV10 gave the saddles' heights over their two ends within 0.008 eV of this program's on average (1.0% of their mean size), and 0.04 eV at worst."], "outcome": "The top is a saddle that was converged on DFT's forces, with a negative curvature along its mode. DFT relaxations from its two sides gave the structures before and after it. Those could stop at 0.05 eV/Å, so either may be a shelf and no true minimum.", "top_above_the_reactants_eV": {"covered": {"rev-vdW-DF2": 0.47, "r²SCAN+rVV10": 0.58, "optB88-vdW": 0.48, "RPBE": 0.37, "range": "0.21 eV, 44% of their mean size (0.11 eV without RPBE)"}, "clean": {"rev-vdW-DF2": 0.78, "r²SCAN+rVV10": 0.82, "optB88-vdW": 0.8, "RPBE": 0.79}}, "top_above_the_free_molecule_eV": {"covered": {"rev-vdW-DF2": -3.87, "r²SCAN+rVV10": -3.96, "optB88-vdW": -4.15, "RPBE": -2.15, "range": "2.00 eV, 57% of their mean size (0.28 eV without RPBE)", "signs": "agree"}, "clean": {"rev-vdW-DF2": -1.83, "r²SCAN+rVV10": -1.98, "optB88-vdW": -1.84, "RPBE": -0.31}}, "top_above_the_products_eV": {"covered": {"rev-vdW-DF2": 0.69, "r²SCAN+rVV10": 1.09, "optB88-vdW": 0.41, "RPBE": 0.95, "range": "0.68 eV, 87% of their mean size (0.68 eV without RPBE)"}, "clean": {"rev-vdW-DF2": 0.8, "r²SCAN+rVV10": 0.84, "optB88-vdW": 0.78, "RPBE": 0.97}}, "reaction_energy_eV": {"covered": {"rev-vdW-DF2": -0.22, "r²SCAN+rVV10": -0.51, "optB88-vdW": 0.07, "RPBE": -0.57, "range": "0.64 eV, 187% of their mean size (0.58 eV without RPBE)", "signs": "differ"}, "clean": {"rev-vdW-DF2": -0.02, "r²SCAN+rVV10": -0.02, "optB88-vdW": 0.02, "RPBE": -0.17}}, "rise_of_the_top_from_the_clean_face_eV": {"rev-vdW-DF2": -2.03, "r²SCAN+rVV10": -1.99, "optB88-vdW": -2.31, "RPBE": -1.84, "range": "0.47 eV, 23% of their mean size (0.32 eV without RPBE)", "signs": "agree"}, "rates": {"about": "By transition-state theory, at kT/h over the highest in free energy of the top and the two sides, with no tunnelling, diffusion or count of equivalent paths. Where two fragments meet, a constant is per site, and is to be multiplied by both coverages. The adsorbate's atoms vibrate harmonically on a rigid slab, with imaginary modes and those under 50 cm⁻¹ raised to that, which understates the entropy of what is loosely bound. They leave out the layer's own vibrations and the entropy of its arrangements.", "°C": [200, 300, 400], "forward": {"rev-vdW-DF2_zero_point_change_to_the_top_eV": -0.06, "rev-vdW-DF2_prefactor_over_the_top_at_300_°C_per_s": "2.0e+13", "log10_rate_constant_per_s": {"rev-vdW-DF2": [8.8, 9.7, 10.2], "r²SCAN+rVV10": [7.6, 8.7, 9.4], "optB88-vdW": [8.7, 9.6, 10.2], "RPBE": [9.9, 10.5, 11.0], "range": [2.3, 1.8, 1.6], "range_without_RPBE": [1.2, 1.0, 0.8]}}, "backward": {"rev-vdW-DF2_zero_point_change_to_the_top_eV": -0.03, "rev-vdW-DF2_prefactor_over_the_top_at_300_°C_per_s": "1.2e+13", "log10_rate_constant_per_s": {"rev-vdW-DF2": [6.0, 7.3, 8.1], "r²SCAN+rVV10": [1.7, 3.7, 5.1], "optB88-vdW": [9.0, 9.7, 10.2], "RPBE": [3.2, 5.0, 6.2], "range": [7.3, 6.0, 5.1], "range_without_RPBE": [7.3, 6.0, 5.1]}}, "from_the_gas": {"about": "Of an ideal gas that is trapped at every collision, and then either leaves or takes this step, on 15 sites a nm². It assumes a free way to where the path begins, which may be a ready hole in the layer, so the real chance may be orders of magnitude lower.", "collisions_per_site_and_s_at_10_Pa": [7100.0, 6400.0, 5900.0], "log10_chance_per_collision_if_the_way_in_is_free": {"rev-vdW-DF2": [0.0, 0.0, 0.0], "r²SCAN+rVV10": [0.0, 0.0, 0.0], "optB88-vdW": [0.0, 0.0, 0.0], "RPBE": [0.0, 0.0, 0.0], "range": [0.0, 0.0, 0.0], "range_without_RPBE": [0.0, 0.0, 0.0]}}}, "in_rev-vdW-DF2": {"apart": {"Al(N(CH3)2)2(CH3)*": "Al to 1 Al; N to 1 Al (×2); Al to a spectator's C", "Al(N(CH3)2)(CH3)*": "Al to 2 Al and 1 Ti; N to 1 Al; Al to a spectator's C (×2)", "N(CH3)2*": "N to 2 Al"}, "along_the_path": {"before": {"eV_against_the_top_on_the_structures_mesh": -0.47, "parting_Al1–N10_Å": 2.05, "bonded": "Al to 1 Al; N to 1 Al (×2); Al to a spectator's C"}, "top": {"eV_against_the_top_on_the_structures_mesh": 0.0, "parting_Al1–N10_Å": 3.06, "bonded": "Al to 1 Al and 1 Ti; N to 1 Al (×2); Al to a spectator's C"}, "after": {"eV_against_the_top_on_the_structures_mesh": -0.33, "parting_Al1–N10_Å": 4.16, "bonded": "Al to 1 Al and 1 Ti; N to 1 Al (×2); Al to a spectator's C (×2)"}}, "at_the_top": {"bonds_to_the_slab_Å": {"Al1–Ti(s)": [3.05], "Al1–Al(s)": [3.17], "N10–Al(s)": [1.85], "N19–Al(s)": [1.96]}, "own_bonds_Å": {"Al1–C2": 1.96, "C6–N10": 1.46, "N10–C11": 1.46, "Al1–N19": 2.0, "C15–N19": 1.49, "N19–C20": 1.49}, "bader_charge_e": "not given, as its basins were doubtful", "work_function_eV": {"the_layer_alone": 4.04, "with_it": 3.71}, "wavenumbers_cm-1": "92i 53 84 92 116 132 151 170 180 183 194 204 214 238 243 259 272 278 280 336 376 472 504 514 643 650 669 869 930 1005 1043 1075 1079 1083 1122 1127 1148 1181 1197 1225 1387 1392 1395 1398 1414 1415 1417 1420 1428 1436 1440 1447 1456 1462 2833 2839 2881 2889 2896 2909 2926 2947 2960 2964 2966 2990 2997 3001 3028", "to_the_nearest_spectators_Å": ["Al1–C(l) 1.95", "Al1–C(l) 3.05", "H21–C(l) 3.26"], "structure_Å": "Al1 0.00 0.00 0.44; C2 1.19 -0.34 1.96; H3 1.89 0.50 2.12; H4 0.64 -0.50 2.90; H5 1.79 -1.24 1.77; C6 -0.94 -3.03 2.11; H7 -0.79 -2.56 3.10; H8 0.05 -3.10 1.63; H9 -1.29 -4.07 2.29; N10 -1.87 -2.27 1.29; C11 -3.19 -2.23 1.92; H12 -3.91 -1.66 1.31; H13 -3.61 -3.24 2.08; H14 -3.14 -1.74 2.91; C15 -2.32 1.12 1.65; H16 -1.97 0.60 2.55; H17 -2.94 0.44 1.06; H18 -2.93 1.99 1.96; N19 -1.16 1.59 0.82; C20 -0.42 2.61 1.60; H21 0.43 3.01 1.02; H22 -1.08 3.46 1.85; H23 -0.03 2.18 2.54; Ti(s) 1.09 -0.09 -2.41; Al(s) -1.77 -2.44 -0.54; Al(s) -1.79 2.32 -0.89; C(l) -0.43 -1.02 -1.16; C(l) 2.44 0.84 -1.19; C(l) 2.59 4.36 -1.02"}}, "notes": ["The two faces' tops are bound in unlike ways, so their difference includes a change of path."], "doubts": ["The barrier to getting through the layer from the gas has no estimate here, and may be what limits this step.", "Some of these results are doubtful; see the notes after them."], "notes_on_the_results": {"doubts": ["Al(N(CH3)2)2(CH3)*, with the layer, moves an atom of the slab by about 1.79 Å, so it doesn't simply lie on the face as that was cut.", "Al(N(CH3)2)(CH3)*, with the layer, moves an atom of the slab by about 1.9 Å, so it doesn't simply lie on the face as that was cut.", "N(CH3)2*, with the layer, moves an atom of the slab by about 1.46 Å, so it doesn't simply lie on the face as that was cut.", "The top, with the layer, moves an atom of the slab by about 1.78 Å, so it doesn't simply lie on the face as that was cut.", "The top is taken against the reactant's rearranged layer too."]}, "run_times": ["a search for a fragment's layers with the learned potential PET-MAD (108 atoms): 3,898 s on 16 vCPUs (AMD EPYC).", "anneals by molecular dynamics, and relaxations with a learned potential, and not DFT (96 atoms): 71 s on one shared H100.", "relaxations with a learned potential, and not DFT (96 atoms): 2 s on one shared H100.", "rev-vdW-DF2 relaxation of a slab in our DFT code, 5 runs (96 atoms): 70 to 137 s each on 16 vCPUs (AMD EPYC).", "rev-vdW-DF2 single point on a slab in our DFT code, with a search for lower electronic states, 6 runs (96 to 119 atoms): 21 to 348 s each on 16 vCPUs (AMD EPYC, Intel Xeon).", "a search for a fragment's poses with the learned potential PET-MAD (107 atoms): 781 s on 16 vCPUs (AMD EPYC).", "a search for a step's saddles with the learned potential PET-MAD, 2 runs (107 to 119 atoms): 814 to 2,308 s each on 16 vCPUs (AMD EPYC).", "a search for a fragment's poses among spectators with the learned potential PET-MAD (119 atoms): 982 s on 16 vCPUs (AMD EPYC).", "rev-vdW-DF2 search for a saddle and its ends in our DFT code, with the learned potential PET-MAD choosing the steps (119 atoms): 488 s on 16 vCPUs (AMD EPYC).", "r²SCAN+rVV10 single point on a slab in our DFT code, with a search for lower electronic states, 3 runs (96 to 119 atoms): 150 to 292 s each on 16 vCPUs (AMD EPYC, Intel Xeon).", "optB88-vdW single point on a slab in our DFT code, with a search for lower electronic states, 3 runs (96 to 119 atoms): 38 to 63 s each on 16 vCPUs (AMD EPYC, Intel Xeon).", "RPBE single point on a slab in our DFT code, with a search for lower electronic states, 3 runs (96 to 119 atoms): 30 to 84 s each on 16 vCPUs (AMD EPYC, Intel Xeon).", "rev-vdW-DF2 force constants of an adsorbate by finite differences in our DFT code, 4 runs (119 atoms): 334 to 764 s each on 16 vCPUs (AMD EPYC)."]}